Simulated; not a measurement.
{"formula": "Ca2ZnSbAs", "space_group": "P2_1/m", "property": "dielectric response", "method": {"name": "r²SCAN perturbation theory for the field, and r²SCAN+rVV10 finite displacements for the vibrations, at 0 K", "program": "dft", "known_error": "In our tests against measurements, in r²SCAN, electronic permittivities of main-group and closed-shell compounds were typically 4% too high (65 crystals), and static ones under 20 were 4% off (85, mostly measured at room temperature)."}, "notes": ["In our tests on crystals that have gaps under 1.5 eV and no Pb or Bi, the electronic permittivity was up to 40% off.", "The indices and the reflectance, at normal incidence, hold well below the gap and above the vibrations, and the polarisability is by Clausius and Mossotti's relation. A single permittivity is a mean over directions, and the single index and the reflectance follow from the mean electronic permittivity. The principal indices are listed lowest first, and the birefringence is their spread.", "Tensors have x along a and y in the plane of a and b, and a Born tensor is that of the atom at its site's listed position, with a row for each direction of the field. An element's sites are numbered in the structure's order.", "The listed frequencies are harmonic, at Γ and transverse, with each degenerate set given once. Stability away from Γ wasn't calculated.", "The values leave out spin–orbit coupling.", "The remaining notes are on the crystal's structure and ground state.", "Without spin–orbit coupling, a narrow gap in r²SCAN+rVV10 of a compound of Sb, Te, Hg or Tl can be too wide as well as too narrow."], "caution": "Some of these results are doubtful; see the notes after them.", "values": {"static_permittivity": 16.7, "electronic_permittivity": 9.85, "ionic_permittivity": 6.89, "refractive_index": 3.14, "principal_refractive_indices": [2.838, 3.189, 3.364], "birefringence": 0.526, "reflectance_below_the_gap": 0.267, "electronic_polarisability_Å3_per_formula_unit": 24.3, "static_permittivity_tensor": [[18.6, 0, 1.4], [0, 17.2, 0], [1.4, 0, 14.4]], "electronic_permittivity_tensor": [[9.92, 0, 0.68], [0, 11.3, 0], [0.68, 0, 8.3]], "born_charges_e": [{"site": "Ca1", "mean": 2.3, "tensor": [[2.16, 0, 0.1], [0, 2.3, 0], [-0.06, 0, 2.43]]}, {"site": "Ca2", "mean": 2.44, "tensor": [[2.4, 0, 0.03], [0, 2.27, 0], [0.15, 0, 2.64]]}, {"site": "Zn", "mean": 1.34, "tensor": [[1.77, 0, 0.62], [0, 2.24, 0], [0.55, 0, 0.02]]}, {"site": "Sb", "mean": -2.95, "tensor": [[-2.65, 0, -0.28], [0, -3.93, 0], [-0.29, 0, -2.27]]}, {"site": "As", "mean": -3.13, "tensor": [[-3.68, 0, -0.47], [0, -2.88, 0], [-0.36, 0, -2.82]]}], "infrared_active_frequencies_cm-1": [79, 90, 94, 115, 119, 152, 177, 184, 194, 203, 227, 269], "permittivity_that_each_adds": [0.14, 0.68, 0.39, 0.77, 1.06, 0.12, 0.5, 0.32, 1.22, 1.21, 0.05, 0.43], "other_optical_frequencies_cm-1": [42, 48, 55, 70, 87, 111, 127, 137, 157, 164, 176, 202, 209, 209, 279], "highest_polar_longitudinal_frequency_cm-1": 290}, "structure": {"cell": {"a": 7.446, "b": 4.3, "c": 8.848, "beta": 106.04}, "sites": [["Ca", "2e", 0.1772, 0.25, 0.3967], ["Ca", "2e", 0.2219, 0.25, 0.9696], ["Zn", "2e", 0.504, 0.25, 0.7301], ["Sb", "2e", 0.706, 0.25, 0.3043], ["As", "2e", 0.8295, 0.25, 0.8222]], "relaxed_in": "r²SCAN+rVV10", "starting_structure": "a calculated one from the Alexandria database"}, "ground_state": {"method": "r²SCAN+rVV10", "program": "dft", "energy_above_hull_meV_per_atom": 68, "magnetic_order": "none"}, "notes_on_the_results": {"notes": ["The least direct gap is only 0.96 eV in r²SCAN+rVV10, whose gaps are usually too narrow, so the electronic permittivity and the figures that grow with it may be too large. In our tests r²SCAN's ε∞ was 7% above measurement in GaAs, but 29% in Cu₂O, whose band edge has d states.", "Of the 6.89 that the ions add to the mean permittivity, 1.22 comes from the vibration at 194 cm⁻¹ (kinetic energy 58% Ca and 41% As), 1.21 from that at 203 cm⁻¹ (56% Ca and 42% As) and 1.06 from that at 119 cm⁻¹ (53% Sb and 37% Ca). The lowest vibration that adds 0.1 or more is at 79 cm⁻¹ (32% As, 23% Zn, 22% Sb and 22% Ca), and adds 0.14. The polar vibrations' mean frequency, weighted by what each adds and taken over inverse squares, is 134 cm⁻¹.", "The lowest optical vibration's kinetic energy is 46% Sb, 28% As and 18% Ca, and the highest one's 49% Zn and 43% As.", "The structure's symmetry forbids piezoelectricity."]}, "run_times": {"this_property": ["r²SCAN+rVV10 finite-difference Γ-point phonons with their ground state (10 atoms, 96 k-points): 2.5 min on 16 vCPUs (Intel Xeon).", "r²SCAN DFPT permittivity and Born charges with their ground state (10 atoms, 96 k-points, 546-point k-mesh for the density and further k-points of its own for the field's response): 3.6 min on 16 vCPUs (AMD EPYC).", "Together these used 98 vCPU-minutes."]}}